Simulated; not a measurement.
{"formula": "Pd4AuSb", "space_group": "C2/m", "property": "optical response and colour of a metal", "method": {"name": "r²SCAN", "program": "dft", "known_error": "In our tests on 21 metals, its reflectance near 633 nm missed the measured one by 4 percentage points in the median, but by 19 to 28 in copper, TiN and AuAl₂, and in an earlier test by 38 in VN."}, "notes": ["The spectrum is that of independent particles, without local fields or spin–orbit coupling. The free electrons' damping isn't calculated, but taken as 0.1 eV. The transitions between bands are smeared by 0.1 eV, and their lifetimes, which would smooth peaks and dips, are left out.", "A reflectance is a flat surface's at normal incidence, and the colour is that of its mirror reflection in daylight. They and ε are means over polarisations. The film is free-standing and has that mean ε, and the sunlight is AM1.5G. The sphere is far smaller than the wavelength, and a value for a range is a mean over photon energy.", "The lowest plasmon is taken as the first energy at which ε₁ rises through zero with an ε₂ under 2, or under 5 if that zero is sharp."], "values": {"unscreened_plasma_energy_of_free_electrons_eV": 5.1, "least_unscreened_plasma_energy_over_polarisations_eV": 4.59, "polarisation_of_plasmon_and_onset": "in the direction in which the crystal conducts best", "lowest_plasmon_eV": null, "interband_onset_eV": null, "reflectance_percent": {"450 nm": 53, "550 nm": 59, "633 nm": 64, "650 nm": 64}, "permittivity_at_633_nm": {"ε1": -9.2, "ε2": 19}, "interband_ε2": {"0.5 eV": 66, "0.75 eV": 44, "1 eV": 34, "1.25 eV": 30, "1.5 eV": 27, "2 eV": 17, "3 eV": 9.5, "5 eV": 6.3}, "plasmonic_quality_−ε1/ε2_at_633_nm": 0.5, "colour_CIELAB": {"L*": 82, "a*": 1, "b*": 6, "C*": 6}, "sunlight_absorbed_by_an_opaque_piece_percent": 36, "daylight_through_a_10_nm_film_percent": 27, "width_of_hyperbolic_range_eV": 0.0, "absorption_of_a_small_sphere_in_water_um2_per_um3": {"400 to 700 nm": 20, "700 to 1350 nm": 4.6}, "mean_interband_ε2_from_800_to_2500_nm": 37}, "structure": {"cell": {"a": 4.875, "b": 8.569, "c": 4.842, "beta": 105.47}, "sites": [["Pd", "4g", 0, 0.3353, 0], ["Pd", "4h", 0, 0.1652, 0.5], ["Au", "2a", 0, 0, 0], ["Sb", "2d", 0, 0.5, 0.5]], "relaxed_in": "r²SCAN", "starting_structure": "a calculated one from the Alexandria database"}, "ground_state": {"method": "r²SCAN", "program": "dft", "energy_above_hull_meV_per_atom": 50, "magnetic_order": "none"}, "notes_on_the_results": {"notes": ["The free electrons' plasma energy is 5.10 eV (5.5 at 31° from c, 5.2 along b and 4.6 at 46° from a). The plasmon is given for light polarised in the direction in which the crystal conducts best. That polarisation's ε₁ first rises through zero at 5.24 eV, but with an ε₂ of 5.9 that is too damped to count as a plasmon. That polarisation has no plasmon up to 24 eV.", "For light polarised in the direction in which the crystal conducts best, the ε₂ of the transitions between bands is already over 1 at 0.3 eV, the lowest energy that is looked at, so no onset is given.", "At 633 nm, depending on the polarisation, the reflectance runs from 59 to 67%, a contrast of 7 points by the unrounded values.", "The absorption of a small sphere of it in water has no strong, clear peak between 0.5 and 5 eV, but rises to 66 μm² per μm³ by 5 eV. The sphere's plasmon needs ε₁ near −3.5 and a small ε₂.", "From 5.16 eV to 7.22 eV, ε₁ is negative for one polarisation and positive for another, and that is the widest of several such stretches. But to count as hyperbolic it has to be larger in size than ε₂ in both, and no such range is 0.05 eV wide. Within that stretch it comes nearest at 5.80 eV, where ε is −1.2 + 6.8i at 51° from a and 0.83 + 5.3i along b."]}, "run_times": {"this_property": ["r²SCAN single point with independent-particle optics (6 atoms, 600 k-points, 105 bands, k·p interpolation between the k-points): 2.7 min on 4 vCPUs (AMD EPYC)."]}}